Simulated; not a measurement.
{"formula": "NaSr3Be3(BO3)3F4", "space_group": "R3m", "property": "lattice thermal conductivity", "of": {"temperature_K": 300}, "method": {"name": "the phonons' Boltzmann equation with three-phonon, four-phonon and isotope scattering, and wave-like tunnelling between branches, on forces from r²SCAN", "program": "The DFT code, phono3py 4.13 and FourPhonon 1.3, with our own scripts for the force constants", "known_error": "In our test of r²SCAN near 300 K on 44 crystals that are bonded in three dimensions, it lay typically 13% above single crystals' measured values and 50% above polycrystals', and one in ten was off by a factor of 2."}, "notes": ["The conductivity is a mean over directions, for the perfect lattice as it is at 0 K, whether or not that survives to this temperature.", "The force constants were fitted to the forces in 62 randomly displaced supercells, with Born charges found by perturbation theory with r²SCAN.", "The strongest bonds set the cubic forces' share, which says little of a loosely held atom.", "The carriers' medians are weighted by the heat that each mode carries, and that of the free path needn't be the product of the other two. These medians follow whichever modes still carry the heat, so more scattering can raise them.", "Branches are counted from the lowest at each wavevector.", "The phonons' mesh has 375 wavevectors, and a listed mode's share of the heat is that of all its equivalent wavevectors together. The modes nearest Γ also stand for the longer waves that the mesh misses, so their shares, and those of the lowest frequencies, depend on the mesh. The four-phonon rates are sampled at random, so the lifetime and share of a mode that is scattered mostly that way can be far off.", "Tunnelling between branches is in the conductivity, and is left out of the shares of the heat and of the medians.", "An element's sites are numbered in the order in which the structure lists them.", "Wavevectors q are in the reciprocal axes of the conventional cell.", "The remaining notes are on the crystal's structure and ground state.", "The gap in r²SCAN is typically 20 to 30% too narrow, by our tests."], "values": {"conductivity_W_per_m_K": 1.5, "conductivity_by_axis_W_per_m_K": {"a": 1.6, "b": 1.6, "c": 1.5}, "isotopically_pure_conductivity_W_per_m_K": 1.6, "conductivity_in_100_nm_grains_W_per_m_K": 1.4, "conductivity_by_axis_within_one_100_nm_grain_W_per_m_K": {"a": 1.4, "b": 1.4, "c": 1.3}, "frequency_below_which_heat_is_carried_in_100_nm_grains_cm-1": {"50%": 63, "90%": 395}, "percent_of_heat_by_the_lowest_three_branches_in_100_nm_grains": 41, "lattice_thermal_diffusivity_mm2_per_s": 0.65, "isochoric_heat_capacity_MJ_per_m3_K": 2.36, "heat_carriers": {"median_free_path_nm": 8.6, "median_speed_km_per_s": 2.9, "median_lifetime_ps": 3.0, "percent_of_heat_capacity_that_carries_half_the_heat": 0.55}, "frequency_below_which_heat_is_carried_cm-1": {"50%": 57, "90%": 370}, "percent_of_heat_by_frequency_cm-1": {"0 to 100": 73, "100 to 200": 9, "200 to 300": 3, "300 to 400": 7, "400 to 500": 2, "500 to 600": 2, "over 600": 4}, "percent_of_heat_by_branch": {"1": 10, "2": 26, "3": 6, "4": 29, "5": 1, "6": 3, "7 to 69": 26}, "modes_that_carry_the_most_heat": [{"branch": 4, "at": "q = (1/5, 0, 0)", "equivalent_wavevectors": 6, "frequency_cm-1": 46, "speed_km_per_s": 6.0, "lifetime_ps": 7.6, "percent_of_heat": 10.4}, {"branch": 4, "at": "q = (0, 0, 1/5)", "equivalent_wavevectors": 2, "frequency_cm-1": 48, "speed_km_per_s": 5.8, "lifetime_ps": 12, "percent_of_heat": 6.7}, {"branch": 2, "at": "q = (1/5, 0, 0)", "equivalent_wavevectors": 6, "frequency_cm-1": 21, "speed_km_per_s": 3.0, "lifetime_ps": 19, "percent_of_heat": 6.3}, {"branch": 2, "at": "q = (0, 1/5, 1/5)", "equivalent_wavevectors": 6, "frequency_cm-1": 34, "speed_km_per_s": 3.5, "lifetime_ps": 11, "percent_of_heat": 4.7}, {"branch": 4, "at": "q = (0, 1/5, 1/5)", "equivalent_wavevectors": 6, "frequency_cm-1": 59, "speed_km_per_s": 4.9, "lifetime_ps": 4.6, "percent_of_heat": 4.0}, {"branch": 4, "at": "q = (1/5, 0, 1/5)", "equivalent_wavevectors": 6, "frequency_cm-1": 63, "speed_km_per_s": 4.8, "lifetime_ps": 4.4, "percent_of_heat": 3.6}, {"branch": 2, "at": "q = (1/5, 0, 1/5)", "equivalent_wavevectors": 6, "frequency_cm-1": 36, "speed_km_per_s": 3.2, "lifetime_ps": 8.8, "percent_of_heat": 3.4}, {"branch": 1, "at": "q = (1/5, 0, 0)", "equivalent_wavevectors": 6, "frequency_cm-1": 19, "speed_km_per_s": 2.7, "lifetime_ps": 6.6, "percent_of_heat": 1.9}], "heat_capacity_weighted_anharmonic_linewidth_percent_of_frequency": 4.0, "cubic_forces_at_classical_thermal_displacements_percent_of_harmonic": 14, "four_phonon_percent_of_heat_carrying_phonons_scattering": 18, "tunnelling_percent_of_conductivity": 30}, "structure": {"cell": {"a": 10.506, "c": 8.373}, "sites": [["Na", "3a", 0, 0, 0.0003], ["Sr", "9b", 0.1308, 0.8692, 0.6671], ["Be", "9b", 0.242, 0.758, 0.9687], ["B", "9b", 0.1556, 0.8444, 0.1921], ["O", "9b", 0.2297, 0.7703, 0.1554], ["O", "18c", 0.0059, 0.2413, 0.2095], ["F", "3a", 0, 0, 0.2788], ["F", "9b", 0.2397, 0.7603, 0.4977]], "relaxed_in": "r²SCAN", "starting_structure": "a measured one from the Crystallography Open Database"}, "ground_state": {"method": "r²SCAN", "program": "dft", "energy_above_hull_meV_per_atom": 44, "magnetic_order": "none"}, "notes_on_the_results": {"notes": ["The conductivity would be 24% higher without four-phonon scattering, and 1% higher in the relaxation-time approximation.", "Our own correction for the longest sound waves, which phono3py's mesh samples poorly, gives 12% of the conductivity.", "The grains' walls are taken to scatter every phonon. The conductivity in grains includes 0.46 W/(m K) of tunnelling, which was calculated again with the walls' scattering added to the modes' widths. The values by axis within one grain include tunnelling.", "Tunnelling isn't calculated again for the mean values without four-phonon scattering and with one isotope of each element, but is held at 0.46 W/(m K).", "By the fitted force constants, the lowest optical mode at Γ is 27 cm⁻¹, with 53% of its kinetic energy on O (41% on O2 and 11% on O1) and 44% on Sr; and the lowest mode of the waves that double the cell, at q = (1/2, 0, 1/2), is 40 cm⁻¹, moving the atoms mostly perpendicular to c, with 40% of its kinetic energy on Sr and 39% on O (30% on O2). Under 40 cm⁻¹ the fit can be off by tens of cm⁻¹, and can hide a weak instability. A mode can be low because its atoms are heavy, so these shares needn't show which atom is held most loosely.", "A separate calculation of its harmonic spectrum, by frozen waves, found no imaginary mode at its own wavevectors."]}, "run_times": {"this_property": ["Drawing of randomly displaced supercells: 2 s on 4 vCPUs (AMD EPYC).", "r²SCAN single point, 52 runs: from 8 s (92 atoms, 4 k-points) to 24 s (115 atoms, 9 k-points) on 16 vCPUs, summing to 11 min.", "r²SCAN single point, 14 runs: from 18 s to 36 s (both of those: 69 atoms, 4 k-points) on 4 vCPUs (AMD EPYC), summing to 5.8 min.", "r²SCAN DFPT permittivity and Born charges with their ground state (23 atoms, 54 k-points, further k-points of its own for the field's response): 15 s on 16 vCPUs (AMD EPYC).", "phono3py and FourPhonon, phonon Boltzmann transport with three-phonon scattering and randomly sampled four-phonon processes, after a fit of force constants to given forces (23 atoms, 375 three-phonon q-points): 3.8 min on 16 vCPUs (AMD EPYC).", "Together these used 4.4 vCPU-hours."]}}